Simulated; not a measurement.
{"formula": "NiCO3", "space_group": "R-3c", "property": "relaxed structure and ground state", "method": {"name": "r²SCAN+D3", "program": "dft", "in_general": "The crystal is relaxed with density functional theory in a plane-wave PAW code, using r²SCAN+D3, with spin. That is r²SCAN, a meta-GGA functional, with the D3(BJ) correction for dispersion forces. DFT starts from a learned potential's guess (PET-MAD or PET-OMat) where that lies near the starting structure, and from the starting structure too where the guess goes far. A few collinear magnetic orders are tried wherever a moment survives, and the relaxation keeps the starting symmetry unless such an order lowers it. All this is at 0 K, for perfectly ordered crystals, without zero-point energy, spin–orbit coupling or a Hubbard U. D3 adds an attraction between pairs of atoms, whose strength goes by their elements and their numbers of neighbours. It is used with Becke–Johnson damping and without its three-body term. D4 has one, but its pair terms differ too, since they depend on charges and have other fitted numbers. In the binding between layers, chains or molecules, that difference outweighed the triples in about half of 38 crystals that we compared. For some elements the pairs' strength can change abruptly with the number of neighbours, which put steps of up to 75 meV per atom in the energies of their measured crystals as we scaled the cells. Such steps turned up with Cr, Mn, Fe, Co, Ni, Ge, Mo, Tc, Ru, Pd, In, Sn, W, Re, Tl and Pb, though seldom with some of them."}, "notes": ["The dispersion term of r²SCAN+D3 can change abruptly with an atom's number of neighbours. As we scaled measured crystals' cells, this put steps of up to 15 meV per atom in the energies of some with Ni. We didn't check this crystal or its elements' references for such a step. One could make its cell and energy wrong."], "caution": "Some of these results are doubtful; see the notes after them.", "values": {"volume_Å3_per_atom": 8.84, "density_g_per_cm3": 4.46, "formation_energy_eV_per_atom": -1.423, "band_gap_eV": 3.05, "least_direct_gap_eV": 3.08, "magnetic_order": "antiferromagnetic", "net_spin_moment_μB_per_formula_unit": 0.0, "largest_atomic_spin_moment_μB": 1.67}, "structure": {"cell": {"a": 4.585, "c": 14.563}, "sites": [["Ni", "6b", 0, 0, 0], ["C", "6a", 0, 0, 0.25], ["O", "18e", 0.2799, 0, 0.25]], "relaxed_in": "r²SCAN+D3", "starting_structure": "a measured one from the Crystallography Open Database", "before_relaxation": {"space_group": "R-3c", "cell": {"a": 4.612, "c": 14.735}, "sites": [["Ni", "6b", 0, 0, 0], ["C", "6a", 0, 0, 0.25], ["O", "18e", 0.2799, 0, 0.25]]}}, "measured": ["Measured at an unlisted temperature: a = 4.612 Å and c = 14.735 Å (Pertlik, Acta Crystallographica C, 1986; COD 9007712). The relaxed volume is 2.3% smaller. In the measured cell, the relaxed fractional coordinates put every atom within 0.01 Å of its measured place."], "notes_on_the_results": {"notes": ["Relaxed NiCO₃: space group R-3c, 10 atoms in the primitive cell, 8.84 Å³ per atom, 4.46 g/cm³", "Neighbours: Ni has 6 O at 2.06 Å [NiO₆ octahedron]. C has 3 O at 1.28 Å. O has 1 C at 1.28 Å and 2 Ni at 2.06 Å. The shortest Ni–Ni distance is 3.59 Å.", "Formation energy: −1.423 eV per atom, from ferromagnetic fcc Ni (space group Fm-3m), graphite (space group P6_3/mmc) and O₂ molecules.", "D3's coefficients for Ni aren't steady in this crystal. As its lengths go from 85% to 102%, their change moves D3's energy by 10.6 meV per atom, by the program s-dftd3. In our tests of HSE06+D3, crystals in which it moved by over 8 meV per atom typically came out 2% larger in volume than in r²SCAN+rVV10, and others 3% smaller. So this cell and its energy may be false.", "Magnetism: antiferromagnetic, with no net moment. Spins are opposed in all of the Ni–Ni pairs at 3.59 Å and in none at 4.58 Å. The spins form alternating (001) layers, 2.4 Å apart. The moments within atomic spheres, whose radii are about 0.4 of each atom's shortest bond and so grow with it, are Ni ±1.67 μB.", "This is the lowest state found from seven collinear starts. On the structure relaxed from parallel spins, rougher runs with fewer k-points give the states these energies in meV per Ni, by the share of Ni–Ni pairs that are opposed: this order (all at 3.59 Å and none at 4.58 Å), −8.8; 2/3 at 3.59 Å and 2/3 at 4.58 Å, −5.0; half at 3.59 Å and none at 4.58 Å, −4.3; half at 3.59 Å and 2/3 at 4.58 Å, −2.2; parallel, 0. With the full k-points, and relaxed only where that promised a gain, this state lies 8.8 meV per Ni below parallel spins. This order promised next to none, so its structure is the one to which the parallel start relaxed. The list leaves out further states, from +0.9 up.", "Band gap (r²SCAN+D3): 3.05 eV, indirect, from a point near k = (0.2, 0.18, 0.89) to a point near k = (0.07, 0.36, 0.44). The least direct gap is 3.08 eV, at the zone-boundary point k = (0, 0.5, 1). Here k is in the reciprocal axes of the conventional cell."], "on_the_method": {"caveats": ["D3's coefficients for Ni aren't steady in this crystal. As its lengths go from 85% to 102%, their change moves D3's energy by 10.6 meV per atom, by the program s-dftd3. In our tests of HSE06+D3, crystals in which it moved by over 8 meV per atom typically came out 2% larger in volume than in r²SCAN+rVV10, and others 3% smaller. So this cell and its energy may be false.", "D3's coefficients change steeply with this crystal's size, which may have given it a false cell, energy, modulus or magnetic order."]}}, "run_times": {"this_calculation": ["r²SCAN+D3 single point, 12 runs: from 1 s (10 atoms, 108 k-points, light settings) to 18 s (10 atoms, 448 k-points, spin-polarised) on 4 vCPUs (AMD EPYC), summing to 96 s.", "r²SCAN+D3 relaxation (10 atoms, 100 k-points, spin-polarised, 5 steps): 21 s on 4 vCPUs (AMD EPYC).", "r²SCAN+D3 single point with band energies, 2 runs (10 atoms, 448 k-points, spin-polarised): 8 s (bands at 85 k-points) and 9 s (bands at 141 k-points) on 16 vCPUs (AMD EPYC).", "s-dftd3, D3 dispersion energies at several volumes (10 atoms): 2 s on 4 vCPUs (AMD EPYC).", "Together these used 12 vCPU-minutes."]}}